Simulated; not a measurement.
{"formula": "Ta3Zn", "space_group": "P4/mmm", "property": "plasma frequency and Fermi velocity", "method": {"name": "r²SCAN", "program": "The DFT code and BoltzTraP2 26.3.1", "known_error": "In our tests on 28 metals, its plasma frequencies missed the measured ones by 13% in the median and were mostly too high, most of all in the magnets Fe and FeSn, at 1.7 and 2.6 times the measured."}, "notes": ["BoltzTraP2 interpolated the bands from 671 irreducible k-points. The sums over the Fermi surface are at 300 K, without spin–orbit coupling. The plasma frequency is Drude's, unscreened. All electrons are taken to have one mean free path λ, which isn't calculated. Correlations that make electrons heavier are left out."], "values": {"plasma_frequency_eV": 4.89, "rms_fermi_velocity_1e5_m_per_s": 4.42, "resistivity_times_mean_free_path_1e-16_ohm_m2": 9.73, "lowest_plasma_frequency_eV": 4.46, "highest_plasma_frequency_eV": 5.09, "resistivity_times_mean_free_path_along_best_axis_1e-16_ohm_m2": 8.84, "resistivity_times_mean_free_path_along_worst_axis_1e-16_ohm_m2": 12.2}, "structure": {"cell": {"a": 3.342, "c": 6.077}, "sites": [["Ta", "1a", 0, 0, 0], ["Ta", "2h", 0.5, 0.5, 0.2539], ["Zn", "1b", 0, 0, 0.5]], "relaxed_in": "r²SCAN", "starting_structure": "a calculated one from the Alexandria database"}, "ground_state": {"method": "r²SCAN", "program": "dft", "energy_above_hull_meV_per_atom": 75, "magnetic_order": "none"}, "notes_on_the_results": {"notes": ["The plasma frequency is 5.09 eV in the ab plane and 4.46 along c, with a root mean square of 4.89. On their own k-mesh, these sums have 0.80 states per eV and atom at the Fermi level.", "The resistivity times λ is 8.84 × 10⁻¹⁶ Ω m² in the ab plane and 12.2 along c, with a harmonic mean of 9.73."]}, "run_times": {"this_property": ["r²SCAN single point with band energies, 5 runs (4 atoms, 648 k-points): from 8 s (bands at 108 k-points) to 13 s (bands at 671 k-points) on 4 vCPUs (AMD EPYC), summing to 53 s.", "BoltzTraP2, band interpolation and Boltzmann transport, 3 runs (4 atoms, 4 bands): from 5 s (108 irreducible k-points) to 8 s (671 irreducible k-points) on 4 vCPUs (AMD EPYC), summing to 21 s.", "Together these used 4.9 vCPU-minutes."]}}